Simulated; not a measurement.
{"formula": "WO3", "space_group": "P6/mmm", "property": "pair of antisites", "of": {"defect": "O and W on each other's sites", "charge": 0}, "method": {"name": "r²SCAN supercell, relaxed in a fixed cell", "program": "dft", "known_error": "It wasn't checked against measurement; in seven tests a larger cell changed it by up to 0.34 eV, and may change it by more where the two atoms aren't neighbours or leave their sites."}, "notes": ["Only the neutral defect was calculated, though in a crystal with a gap a charged one may cost less.", "An element's sites are numbered in the order in which the structure lists them.", "The values leave out spin–orbit coupling."], "caution": "The crystal's structure or ground state is in some doubt; see the notes after the results.", "values": {"energy_to_exchange_two_nearby_atoms_eV": null}, "structure": {"cell": {"a": 7.381, "c": 3.797}, "sites": [["W", "3f", 0.5, 0, 0], ["O", "3g", 0.5, 0, 0.5], ["O", "6l", 0.2142, 0.4284, 0]], "relaxed_in": "r²SCAN", "starting_structure": "a calculated one from the Materials Project"}, "ground_state": {"method": "r²SCAN", "program": "dft", "energy_above_hull_meV_per_atom": 48, "magnetic_order": "none"}, "notes_on_the_results": {"notes": ["Its energy isn't settled. Of the 19 atoms over 5.2 Å away, it moves 4 by more than the 0.5 Å that is allowed. The largest such move is O's 0.70 Å, so the supercell may be too small for it, or the crystal unstable. The crystal itself has a lower form, into which the defect lets it relax. With both atoms back on their own sites, the supercell of 72 atoms relaxes to 22 meV per atom under the crystal, or 1.57 eV in all. There W has moved furthest, by 0.23 Å, and to within 0.1 Å the space group is C2. The electrons or holes that it frees crowd the bands of so small a supercell, which can make its energy far too high. In a supercell of 72 atoms that repeats every 10.6 Å, the calculation gave 11.56 eV for the exchange of O2–W (3.65 Å). That is after 2.93 eV was taken off, by an estimate, for electrons or holes that crowd the bands. The swap is set against the supercell relaxed without it, which lies 1.57 eV under the undistorted crystal. A lone swap's energy in this crystal may be very different, so nothing here counts as a value. A learned potential (PET-OMat) finds the crystal itself ready to distort, as DFT does, so DFT started from the undistorted crystal. Other minima weren't looked for, and one may be lower.", "The remaining notes are on the crystal's structure and ground state.", "The crystal lies 48 meV per atom above another structure of this formula, a measured one (COD 2106293) in space group P-1.", "At its size, the gap in r²SCAN is typically 20 to 40% too narrow, by our tests, and can be under half the real one."]}, "run_times": {"this_property": ["The learned potential PET-OMat, relaxations of a supercell with an antisite pair, 2 runs (72 atoms, 2 defect positions): 47 to 75 s each on 16 vCPUs.", "r²SCAN relaxation in a fixed cell, 5 runs (72 atoms, 9 k-points): from 63 s (9 steps) to 4.8 min (31 steps) on 16 vCPUs (AMD EPYC), summing to 14 min.", "r²SCAN single point, 10 runs (72 atoms): from 38 s (9 k-points, spin-polarised) to 82 s (50 k-points) on 16 vCPUs (AMD EPYC), summing to 9.2 min.", "r²SCAN single point, 2 runs (12 atoms): 5 s (54 k-points) and 10 s (300 k-points) on 4 vCPUs (AMD EPYC).", "Together these used 6.9 vCPU-hours.", "Its runs, timed or not, include those on the perfect crystal."]}}